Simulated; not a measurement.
{"formula": "AgNi2O4", "space_group": "R-3m", "property": "magnetic ground state among collinear orders", "method": {"name": "r²SCAN+U (U = 2.4 eV on Ni)", "program": "dft", "known_error": "On oxides and halides with a U in our tests, it told rightly whether a magnet has a net moment or is an antiferromagnet in 158 of 184, missed measured ordered moments by 0.3 μB on average, and gave an order to 10 of 11 that really have none. Its competing phases and elements may have used any of our builds. Put on one zero, their energies agreed within 0.13 meV per atom in nine of ten, but about one magnetic run in fifty ended in another state."}, "notes": ["The moments are spins alone, and a site's is that within a sphere whose radius is about 0.4 of its atom's shortest bond.", "A label such as Ni2 counts that element's sites, in the structure's order.", "The polarisation is averaged over about 0.1 eV.", "With a U, an order of the d orbitals can distort a crystal far more than it really does."], "caution": "Some of these results are doubtful; see the notes after them.", "structure": {"cell": {"a": 6.025, "c": 14.41}, "sites": [["Ag", "6c", 0, 0, 0.3766], ["Ni", "3a", 0, 0, 0], ["Ni", "9d", 0.5, 0, 0.5], ["O", "6c", 0, 0, 0.2287], ["O", "18h", 0.1382, 0.8618, 0.0847]], "relaxed_in": "r²SCAN+U (U = 2.4 eV on Ni)", "starting_structure": "a calculated one from the Open Quantum Materials Database"}, "values": {"magnetic_order": "ferrimagnetic", "kind_of_order_is_decided_in_this_method": true, "net_moment_μB_per_formula_unit": 1.0, "magnetisation_T": 0.15, "site_moments_μB": {"Ag": -0.32, "Ni2": 1.25, "Ni1": 0.35, "O2": -0.16, "O1": -0.29}, "spin_polarisation_at_fermi_level_percent": 100, "whole_band_gap_of_the_insulating_spin_eV": 1.49, "list_of_orders": [{"order": "parallel spins on Ni2 and Ni1 with Ag opposed", "energy_meV_per_magnetic_atom": 0}, {"order": "spins opposed in 2/3 of the Ni2–Ni2 pairs at 3.01 Å, 1/3 at 5.11 Å and 2/3 at 5.22 Å (1.3 μB on only 3/4 of the Ni)", "energy_meV_per_magnetic_atom": 57}, {"order": "spins opposed in none of the Ni2–Ni2 pairs at 3.01 Å, all at 5.11 Å and none at 5.22 Å (1.2 μB on only 3/4 of the Ni)", "energy_meV_per_magnetic_atom": 65}, {"order": "spins opposed in 2/3 of the Ni2–Ni2 pairs at 3.01 Å, 1/3 at 5.11 Å and 1/3 at 5.22 Å (1.2 μB on only 3/4 of the Ni)", "energy_meV_per_magnetic_atom": 69}]}, "ground_state": {"method": "r²SCAN+U", "program": "dft", "energy_above_hull_meV_per_atom": 90}, "notes_on_the_results": {"notes": ["By their coarse meshes of k-points, the list's energies can be several meV off.", "The crystal's relaxation began in space group Fd-3m with 14 atoms in the primitive cell, and didn't keep that symmetry.", "Another structure of this formula, one from our own calculations in space group P2/m, lies 38 meV per atom below the crystal.", "This is the lowest state found from 11 collinear starts. The list's distances and energies, per Ni, are from rougher runs with fewer k-points, on the structure relaxed from parallel spins. With the two compared states relaxed and with the full k-points, the best other state whose large spins aren't parallel (spins opposed in half of the pairs at 3.01 Å, half at 5.11 Å and half at 5.22 Å) lies 24 meV per Ni higher. The list leaves out the state without moments, which lies at +439.", "The best other state has relaxed into a structure that differs from the ground state's by a strain of up to 4.3% and shifts of up to 0.13 Å. A start with parallel spins that is relaxed from there reaches no clearly lower form.", "The electrons with a U may settle in several states, and this is the lowest that a search found in this cell. The orbitals with a U have less symmetry than the starting structure, and the atoms were free to follow.", "It is a half-metal, with its gap in the minority spin.", "The crystal comes out as a metal with its U, which suits insulators: a U favours moments, and an order of charges or orbitals that would open a gap can be missed."]}}